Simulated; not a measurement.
{"film": "Mo3Si", "face": "Mo₃Si(110)", "precursor": "Mo(PF3)6", "co_reactants": ["SiH2Cl2"], "about": "A calculated cycle of thermal atomic layer deposition (ALD), in growth on one face of the film itself, so it says nothing of nucleation on another material. Its values are calculated, and use a measurement only where they say so. The precursor and the process may never have been tried, and volatility wasn't calculated. * marks an adsorbed species, (g) a gas and (s) a solid. Formulas show which atoms are joined, and no multiple bonds.", "caveat": "In rev-vdW-DF2's tests of this slab with Cl, CO and an adatom, a finer k-mesh than the energies' moved an energy of adsorption by up to 0.008 eV (0.5%), a wider cell (where the site was the same) by 0.005 eV (0.3%), and more held layers by 0.05 eV (3.1%), where the percentages are of those energies' mean size.", "series": ["Thermal ALD on Mo₃Si(110) with SiH2Cl2, in which the metal's precursor changes", "Thermal ALD on Mo₃Si(110) from Mo(PF3)6, in which the co-reactant changes", "Thermal ALD from Mo(PF3)6 and SiH2Cl2, in which the film or its face changes"], "conditions": "Mo(PF3)6 at 10 Pa for 2 s, then SiH2Cl2 at 100 Pa for 10 s, each followed by 5 s in vacuum.", "method": {"slab": "The slab was cut from the crystal at rev-vdW-DF2's lattice (a = 4.891 Å), and is 6.7 Å thick, with its lowest 44% of atoms held and Si outermost. In rev-vdW-DF2 it had the lowest surface energy of 15 endings of 5 low-index faces that aren't polar, each in its smallest cell, at chemical potentials midway between those of the film's equilibria with its two neighbouring solids.", "dft": "Plane-wave PAW DFT in our DFT code. Each adsorbed fragment and each step was calculated alone on a slab about 11 to 14 Å wide. Learned potentials proposed poses and paths, and rev-vdW-DF2 gave the structures and the adsorbates' harmonic vibrations. r²SCAN+rVV10, optB88-vdW and RPBE are single points on those. optB88-vdW is close kin to rev-vdW-DF2, so their agreement shows little. RPBE has no dispersion, and can leave a molecule unbound on those structures, which acts as a false barrier to its landing, so its kinetics means little for bulky precursors.", "network": "The steps were listed by rule: the loss of each ligand, the scissions of small fragments, chosen transfers of H and of ligands, and the ways to volatile products. A step outside that list may be faster. A metal complex or silane that any of our cycles doses is taken only in the pose in which it lands, even where a step makes it on the face. Some have a form that is lower by 0.2 to about 2 eV, so such a step can be far too slow.", "rates": "Harmonic transition-state theory, on the adsorbates' own modes less a saddle's lowest, with those under 50 cm⁻¹ raised to that, and ideal gases with their full entropy. There's no tunnelling, and equivalent paths count once. Diffusion and a molecule's landing in its adsorbed state are assumed to have no barrier. An atom joins or leaves a solid, with no barrier, as a bare adatom. On a flat face a lone one usually lies well above the solid, so the last ligand may leave more easily at a real step or island. A metal atom can also do so with one of the face's O, as at a kink, and in a further run with one halogen. Either can give etching, which may or may not be real. Where DFT's layers of a compound film's own elements, or of Al or Zn, gather into islands, atoms also pass straight between those and the solids, which can speed etching as well as growth, though a step's values are a lone adatom's. Other atoms first have to leave theirs.", "simulation": "Our own mean-field rate equations, with 15 sites a nm² and nothing fitted to measurements, ran from the clean face for up to 100 cycles. Residues can go on building up for thousands, so even a growth that isn't marked as still changing may later fall, or stop. By-products never return, one with a metal, Si or B but no C or H leaves no faster than its vapour pressure in that functional allows (where it isn't also a reactant, and the calculated solids and 100 Pa of O2 can make it up; RPBE's is often many powers of ten above the others', and can give false etching), and the face keeps its structure. In a cycle, residues stay on top and block the face, and a solid that their chemical potentials favour is only noted. The precursor was also run by itself, on the steps that all its cycles on this face share, and once more with its metal's carbides, nitrides, oxides and phosphides free to grow and one atomic layer of the film within reach. Any carbon of its own can also become graphite, with no barrier, in a third such run, and in no other. In those three its own O, and its N except on a nitride, are crowded as its other fragments are. No other solid has a surface of its own, so the model can miss the growth of an oxide that ends a real window. The cycles ended sooner only where they repeated exactly, or were very slow to integrate. Any others are marked as still changing if their deposit varied by over 5% plus 0.005 atoms a nm² in the last 30, unless they swing. A swing's mean can depend on the time steps. The metal and each calculated compound of the film's two elements can grow, with no barrier to nucleation or to mixing, though a bare metal atom reaches a compound only through its pure solid, and one atomic layer of the earlier film can react in each cycle, or in the whole of a reactant's run by itself. Many windows rest on that depth. Si or B that nothing takes up stays adsorbed, so its dose limits itself by assumption. Bare foreign adatoms that are under 1e-20 a site name no solid, unless the face also holds islands of them, or bare carbon chains.", "crowding": "A fragment's binding weakens as in DFT's layers of it, or of one with the same two or more atoms other than H, and steeply beyond the densest, which a small cell can make too sharp for a large ligand. Any other, and NH3, is raised by the layer's spreading pressure times its van der Waals footprint, and if it's volatile by at most its binding. Any attraction in DFT's layers is left out, unless single atoms gather into islands. A gas with a calculated vapour pressure counts as volatile above 1e-4 Pa, a sharp switch that can itself start or stop the growth. Only this cycle's own layers lend their curves, so another cycle on this face may crowd the same fragment differently. A molecule that may lie on top of the layer takes almost no room, so one that evaporates slowly can pile up past a layer. A metal complex's saddle is raised as its reactants are, and any other by the mean of its two sides. There are no hydrogen bonds between unlike species, so NH3 and H2O are hindered too much. In 5678 of our rev-vdW-DF2 calculations of a fragment or a saddle in a layer of another, made after this rule was chosen, the mean rise was 0.52 eV, and 0.80 eV by this rule, whose mean error was 0.50 eV (77% of the rises' mean size). 40% of those layers were of O, CO, Cl or F, and 75% on pure metals. A full layer can jam, since a step's products need their whole size in it, which can give a false lack of growth. Growth can be very sensitive to those sizes: making one residue 7% smaller cut one cycle's a hundredfold, and giving fragments that differ only in H their own sizes, in place of one, moved some onsets by over 200 K, in several functionals alike. The model also assumes that H crowds only H, that bare metal atoms crowd only each other, that a co-reactant's own O, N, halogen, Si, B, Al or Zn species crowd only each other (but for O beside a halide or oxide precursor), and that all the rest crowd each other. In DFT's layers those groups do crowd each other. The assumption stands in for a real layer's defects and for reactions on top of it, so the groups' amounts can add up to more than a real face holds. One further run has a single group."}, "checks_against_measurements": ["This model missed our pass mark against published processes (70% of each outcome right, and temperatures within 50 K, better than guessing their median and 75% in order). So did an earlier version, whose cases guided its changes. It ran at its own doses, on flat faces, and is fitted to no case, but wasn't built blind to any. Growth counted, self-limited or not, at any temperature that the paper tried, unless one foreign solid stayed favoured. The figures are rev-vdW-DF2's. Its new cases are too few for a pass. Of 6 processes that grew the metal, it grew it in 3, but all of those are just old cases with one more dose. In 6 that grew an oxide or a nitride, it grew no metal, but nothing else either. For 7 precursors, its temperatures of decomposition were a mean 219 K from the published ones (42% of the absolute temperature; +162 K with its sign), or 120 K (23%; +40 K) if their carbon can become graphite, against 85 K for guessing their median. Many of the published ones are only upper bounds, and one is disputed. On the old cases, which are no test of the changes, it grew the metal in 19 of the 24 that did (RPBE in 4, and rev-vdW-DF2 in 2 if every adsorbate crowds every other), and wrongly in 3 of the 11 that didn't. It was off by 78 K (16%; +58 K) in 18 lowest reported temperatures of growth, against 47 K for guessing, and by 267 K (50%; +255 K) in 8 of decomposition, or 126 K (24%; +37 K) with graphite, against 86 K. Temperatures outside 50 to 650 °C count as those ends, and without graphite 9 of the 15 precursors didn't decompose below 650 °C. Most of the processes that grew the metal burn the ligands of Ru, Rh or Ir, and none confirms the model's growth from a chloride, or of a silicide or an aluminide.", "Against the tabulated enthalpies of 26 whole reactions of 12 precursors (halides, carbonyls and RuO₄), for each molecule of precursor, the mean absolute error was 1.57 eV (47% of the mean size) in rev-vdW-DF2, 1.59 (47%) in r²SCAN+rVV10, 1.94 (57%) in optB88-vdW and 1.76 (52%) in RPBE. Every one was too far uphill in every method, so the methods' spread doesn't show this error. VASP repeated three of them in all but RPBE, and was a further 0.05 to 0.36 eV uphill (2% to 13% of the error). In rev-vdW-DF2, 93 differences between them of over 0.3 eV (5.1 on average) were 15% off, and 95% had the right sign. So rev-vdW-DF2 missed our pass mark (0.5 eV and 15%). For 3 that burn two precursors' ligands, the mean absolute error was 5.53 eV (8.9% of the mean size) in rev-vdW-DF2, 4.46 (7.1%) in r²SCAN+rVV10, 5.67 (9.1%) in optB88-vdW and 4.88 (7.8%) in RPBE. So rev-vdW-DF2 missed our pass mark (the same).", "Against 15 barriers of small molecules on Ru, Rh, Ir and NiAl, derived from measurements (three are those of functionals that match molecular beams, one of them RPBE), the mean absolute error was 0.41 eV (46% of the mean size) in rev-vdW-DF2, 0.50 (55%) in r²SCAN+rVV10, 0.35 (39%) in optB88-vdW and 0.16 (18%) in RPBE. On average rev-vdW-DF2 put the 7 from the gas 0.56 eV (77%) too low, the 5 splittings on the surface 0.29 eV (31%) too low and the 3 recombinations 0.28 eV (22%) too high. In rev-vdW-DF2, 29 differences between them of over 0.2 eV (0.87 on average) were 58% off, and 86% had the right sign. So rev-vdW-DF2 missed our pass mark (0.2 eV and 25%, with differences under 50% off and 85% right in sign). RPBE met it. Trends between faces are barely tested. No measured case had a halogen, a precursor or a large ligand, or was on Mo or a silicide.", "Against 9 binding energies of H, O and small molecules on Ru, Rh and Ir, derived from measurements, the mean absolute error was 0.33 eV (29% of the mean size) in rev-vdW-DF2, 0.49 (43%) in r²SCAN+rVV10, 0.33 (29%) in optB88-vdW and 0.29 (25%) in RPBE. In rev-vdW-DF2, all of them were too strong. RPBE's error is mostly that of NH₃ and two alkanes, which it binds too weakly or not at all. In rev-vdW-DF2, 7 differences between them of over 0.2 eV (0.61 on average) were 25% off, and 100% had the right sign. So rev-vdW-DF2 missed our pass mark (0.2 eV and 25%, with differences under 50% off and 85% right in sign). Trends between faces are barely tested. No measured case had a halogen, a precursor or a large ligand, or was on Mo or a compound."], "this_network": {"fragments": 63, "steps": {"with a saddle": 70, "with no saddle on their lowest proposed path": 4, "with an estimated top": 1, "dropped, since a fragment of theirs falls apart by itself": 2}, "layers": 11}, "how_steps_are_given": "Each functional's list is the reaction energy and the barrier (electronic, in eV), and log10 of the rate constant per second at 200, 300 and 400 °C. All are for the bare face, and count from reactants that lie apart, so crowding changes them. A rate is the constant times each reactant's coverage, and a landing's is for one site at its dose's pressure. The bonds and the prefactor are rev-vdW-DF2's, and the prefactor goes with the electronic barrier at 300 °C. The lists of fastest steps rank only scissions, chosen transfers and desorption, and not additions or most other reverse steps, which may be faster.", "cycle": {"simulation": "rev-vdW-DF2's at 400 °C", "outcome": "no growth of Mo3Si", "route": "A closed route for one unit of film, which doesn't run at any useful rate. It's pieced together from the commonest steps in any of that simulation's cycles, with a preference for taking up a co-reactant and for ordinary by-products.", "net": {"reaction": "3 Mo(PF3)6(g) + 2 SiH2Cl2(g) → Mo3Si(s) + SiCl4(g) + 18 PF3(g) + 2 H2(g)", "electronic energy, and free energy at 200, 300 and 400 °C with each gas at 1 bar, in eV": {"rev-vdW-DF2": [7.75, -5.96, -8.54, -11.06], "r²SCAN+rVV10": [11.57, -2.15, -4.72, -7.25], "optB88-vdW": [8.31, -5.4, -7.98, -10.5], "RPBE": [4.39, -9.32, -11.89, -14.42]}, "agreement": "The functionals agree on the sign at 300 °C, where they differ by up to 7.17 eV, or 87% of its mean size.", "by_other_methods": {"about": "Enthalpy at 298 K, partly from measurement. The gases and the solid's free atoms are in each method, in Gaussians, with rev-vdW-DF2's vibrations. The atoms condense by their elements' measured enthalpies of sublimation (CRC Handbook, 2000), and a compound forms from its elements in rev-vdW-DF2. It has no spin–orbit coupling, whose lowering of a heavy atom would put deposition further downhill. No rate or simulation uses it. Against the tabulated enthalpies of 12 reductions of gaseous halides and oxides by H₂, the mean absolute error was 0.46 eV (20% of the mean size) in ωB97M-V, 0.55 (23%) in ωB97M(2) and 0.35 (15%) in CCSD(T). So ωB97M-V missed our pass mark (0.5 eV and 15%). On the 26 reactions by which the slabs' methods were checked, the mean absolute error was 0.72 eV (21% of the mean size) in ωB97M-V, 0.85 (25%) in ωB97M(2) and 0.32 (9.4%) in CCSD(T). On the 3 that burn ligands, the mean absolute error was 1.68 eV (2.7% of the mean size) in ωB97M-V, 1.68 (2.7%) in ωB97M(2) and 0.32 (2.1%) in CCSD(T) (on the 1 that gave a value). No scored case had Rh or Ir.", "enthalpy_at_25_°C_eV": {"ωB97M-V": 5.27, "ωB97M(2)": 7.6}}}, "doses": [{"dose": "Mo(PF3)6", "sum": "3 Mo(PF3)6(g) + Si* → Mo3Si(s) + 18 PF3(g)", "steps": [{"step": "Mo(PF3)6(g) → Mo(PF3)6*", "times": "3", "rev-vdW-DF2": [-0.48, 0.0, 3.2, 2.6, 2.2], "r²SCAN+rVV10": [-0.65, 0.0, 3.5, 3.5, 3.4], "optB88-vdW": [-0.7, 0.0, 3.5, 3.5, 3.4], "RPBE": [0.36, 0.36, -5.8, -4.8, -4.2]}, {"step": "Mo(PF3)6* → Mo(PF3)5* + PF3*", "times": "3", "rev-vdW-DF2": [-1.04, 1.34, -0.6, 1.9, 3.6], "r²SCAN+rVV10": [-1.19, 1.45, -1.7, 0.9, 2.8], "optB88-vdW": [-0.98, 1.25, 0.4, 2.7, 4.3], "RPBE": [0.46, 1.54, -2.7, 0.1, 2.1], "bonds_at_the_saddle": "Mo–P 3.81 Å", "log10_prefactor": 13.6}, {"step": "Mo(PF3)5* → Mo(PF3)4* + PF3*", "times": "3", "rev-vdW-DF2": [-1.78, 0.01, 12.2, 12.3, 12.3], "r²SCAN+rVV10": [-1.74, 0.0, 12.4, 12.4, 12.4], "optB88-vdW": [-1.62, 0.01, 12.2, 12.2, 12.2], "RPBE": [-1.93, 0.0, 12.4, 12.4, 12.4], "bonds_at_the_saddle": "Mo–F 2.74 Å", "log10_prefactor": 12.3}, {"step": "Mo(PF3)4* → Mo(PF3)3* + PF3*", "times": "3", "rev-vdW-DF2": [-1.24, 0.91, 5.1, 6.8, 8.0], "r²SCAN+rVV10": [-1.21, 1.13, 2.8, 4.8, 6.3], "optB88-vdW": [-1.15, 0.83, 5.9, 7.4, 8.5], "RPBE": [-1.11, 0.76, 6.7, 8.1, 9.1], "bonds_at_the_saddle": "Mo–P 3.40 Å", "log10_prefactor": 14.8}, {"step": "Mo(PF3)3* → Mo(PF3)2* + PF3*", "times": "3", "rev-vdW-DF2": [0.13, 1.26, 0.7, 3.0, 4.7], "r²SCAN+rVV10": [0.24, 1.48, -1.6, 1.1, 3.1], "optB88-vdW": [0.15, 1.21, 1.2, 3.5, 5.0], "RPBE": [-0.1, 1.14, 2.0, 4.1, 5.6], "bonds_at_the_saddle": "Mo–P 3.37 Å", "log10_prefactor": 14.1}, {"step": "Mo(PF3)2* → Mo(PF3)* + PF3*", "times": "3", "rev-vdW-DF2": [0.06, 1.13, 2.0, 4.1, 5.6], "r²SCAN+rVV10": [0.17, 1.36, -0.4, 2.1, 3.9], "optB88-vdW": [0.07, 1.08, 2.6, 4.6, 6.0], "RPBE": [-0.04, 1.08, 2.6, 4.6, 6.0], "bonds_at_the_saddle": "Mo–P 3.21 Å", "log10_prefactor": 14.1}, {"step": "Mo(PF3)* → Mo* + PF3*", "times": "3", "note": "Its lowest proposed path had no saddle. Any further barrier is the height of a pose on that path over the lowest one.", "rev-vdW-DF2": [-0.04, 1.15, 2.4, 4.6, 6.1], "r²SCAN+rVV10": [-0.06, 1.32, 0.6, 3.1, 4.9], "optB88-vdW": [-0.01, 1.11, 2.8, 5.0, 6.5], "RPBE": [0.08, 1.02, 3.8, 5.8, 7.2], "log10_prefactor": 14.7}, {"step": "PF3* → PF3(g)", "times": "18", "rev-vdW-DF2": [1.44, 1.44, 2.2, 4.6, 6.3], "r²SCAN+rVV10": [1.68, 1.68, -0.4, 2.5, 4.5], "optB88-vdW": [1.43, 1.43, 2.2, 4.7, 6.4], "RPBE": [0.87, 0.87, 8.2, 9.7, 10.6], "log10_prefactor": 17.3}, {"step": "Mo* → Mo(s)", "times": "3", "reaction_energy_eV": {"rev-vdW-DF2": -1.19, "r²SCAN+rVV10": -1.27, "optB88-vdW": -1.19, "RPBE": -1.09}}, {"step": "3 Mo(s) + Si* → Mo3Si(s)", "reaction_energy_eV": {"rev-vdW-DF2": -0.87, "r²SCAN+rVV10": -1.03, "optB88-vdW": -0.8, "RPBE": -0.95}}]}, {"dose": "SiH2Cl2", "sum": "2 SiH2Cl2(g) → SiCl4(g) + 2 H2(g) + Si*", "steps": [{"step": "SiH2Cl2(g) → SiH2Cl2*", "times": "2", "rev-vdW-DF2": [-1.57, 0.0, 4.9, 4.9, 4.8], "r²SCAN+rVV10": [-1.67, 0.0, 4.9, 4.9, 4.8], "optB88-vdW": [-1.44, 0.0, 4.9, 4.9, 4.8], "RPBE": [-0.77, 0.0, 4.9, 4.9, 4.8]}, {"step": "SiH2Cl2* → SiHCl2* + H*", "times": "2", "rev-vdW-DF2": [0.22, 0.22, 10.9, 11.4, 11.7], "r²SCAN+rVV10": [0.29, 0.29, 10.2, 10.7, 11.2], "optB88-vdW": [0.22, 0.22, 10.9, 11.3, 11.7], "RPBE": [0.24, 0.24, 10.7, 11.2, 11.6], "bonds_at_the_saddle": "Si–H 2.28 Å", "log10_prefactor": 13.3}, {"step": "SiHCl2* → SiHCl* + Cl*", "rev-vdW-DF2": [-0.02, 0.18, 10.6, 10.9, 11.2], "r²SCAN+rVV10": [-0.05, 0.18, 10.6, 10.9, 11.2], "optB88-vdW": [0.02, 0.21, 10.3, 10.7, 10.9], "RPBE": [0.07, 0.21, 10.3, 10.6, 10.9], "bonds_at_the_saddle": "Si–Cl 2.57 Å", "log10_prefactor": 12.5}, {"step": "SiHCl2* → SiCl2* + H*", "rev-vdW-DF2": [0.18, 0.4, 9.1, 9.8, 10.3], "r²SCAN+rVV10": [0.17, 0.36, 9.6, 10.2, 10.7], "optB88-vdW": [0.24, 0.45, 8.6, 9.4, 9.9], "RPBE": [0.36, 0.54, 7.7, 8.7, 9.3], "bonds_at_the_saddle": "Si–H 1.99 Å", "log10_prefactor": 13.4}, {"step": "SiHCl* → SiCl* + H*", "rev-vdW-DF2": [0.21, 0.21, 10.8, 11.3, 11.6], "r²SCAN+rVV10": [0.2, 0.2, 11.0, 11.4, 11.7], "optB88-vdW": [0.26, 0.26, 10.3, 10.8, 11.2], "RPBE": [0.26, 0.26, 10.3, 10.8, 11.2], "bonds_at_the_saddle": "Si–H 2.40 Å", "log10_prefactor": 13.1}, {"step": "SiCl* → Cl* + Si*", "rev-vdW-DF2": [-0.14, 0.24, 10.0, 10.4, 10.7], "r²SCAN+rVV10": [-0.07, 0.36, 8.7, 9.3, 9.8], "optB88-vdW": [-0.07, 0.27, 9.6, 10.1, 10.5], "RPBE": [0.12, 0.39, 8.4, 9.1, 9.6], "bonds_at_the_saddle": "Si–Cl 2.30 Å", "log10_prefactor": 12.5}, {"step": "SiCl2* + Cl* → SiCl3*", "rev-vdW-DF2": [-0.09, 0.25, 10.3, 10.8, 11.1], "r²SCAN+rVV10": [-0.09, 0.33, 9.4, 10.0, 10.5], "optB88-vdW": [-0.14, 0.22, 10.6, 11.0, 11.3], "RPBE": [-0.15, 0.29, 9.8, 10.4, 10.8], "bonds_at_the_saddle": "Si–Cl 3.01 Å", "log10_prefactor": 12.9}, {"step": "SiCl3* + Cl* → SiCl4*", "note": "Its top is the highest of several saddles.", "rev-vdW-DF2": [1.21, 1.47, -3.3, -0.5, 1.4], "r²SCAN+rVV10": [1.04, 1.39, -2.5, 0.1, 2.0], "optB88-vdW": [1.14, 1.47, -3.3, -0.5, 1.4], "RPBE": [0.78, 1.41, -2.6, 0.0, 1.9], "bonds_at_the_saddle": "Si–Cl 2.14 Å", "log10_prefactor": 12.4}, {"step": "SiCl4* → SiCl4(g)", "rev-vdW-DF2": [0.43, 0.43, 11.7, 12.3, 12.7], "r²SCAN+rVV10": [0.47, 0.47, 11.3, 11.9, 12.4], "optB88-vdW": [0.54, 0.54, 10.6, 11.3, 11.9], "RPBE": [-0.3, 0.0, 13.0, 13.1, 13.1], "log10_prefactor": 16.1}, {"step": "2 H* → H2*", "times": "2", "rev-vdW-DF2": [-0.2, 0.04, 13.0, 13.1, 13.1], "r²SCAN+rVV10": [-0.16, 0.1, 13.0, 13.1, 13.1], "optB88-vdW": [-0.27, 0.0, 13.0, 13.1, 13.1], "RPBE": [-0.3, 0.0, 13.0, 13.1, 13.1], "bonds_at_the_saddle": "H–H 1.39 Å", "log10_prefactor": 13.4}, {"step": "H2* → H2(g)", "times": "2", "rev-vdW-DF2": [0.38, 0.38, 11.6, 12.2, 12.5], "r²SCAN+rVV10": [0.45, 0.45, 10.9, 11.5, 12.0], "optB88-vdW": [0.32, 0.32, 12.2, 12.6, 12.9], "RPBE": [0.16, 0.16, 13.0, 13.1, 13.1], "log10_prefactor": 15.5}]}]}, "competing_reactions": {"fastest_steps_of_each_reactant_and_ligand": {"Mo(PF3)6*": [{"step": "Mo(PF3)6* → Mo(PF3)6(g)", "rev-vdW-DF2": [0.48, 0.48, 13.0, 13.1, 13.1], "r²SCAN+rVV10": [0.65, 0.65, 11.5, 12.5, 13.1], "optB88-vdW": [0.7, 0.7, 11.0, 12.0, 12.8], "RPBE": [-0.36, 0.0, 13.0, 13.1, 13.1], "log10_prefactor": 17.3}, {"step": "Mo(PF3)6* → Mo(PF3)5* + PF3*", "values": "as above"}], "SiH2Cl2*": [{"step": "SiH2Cl2* → SiHCl2* + H*", "values": "as above"}, {"step": "SiH2Cl2* → SiH2Cl* + Cl*", "rev-vdW-DF2": [0.11, 0.31, 9.3, 9.9, 10.3], "r²SCAN+rVV10": [0.23, 0.32, 9.3, 9.8, 10.3], "optB88-vdW": [0.04, 0.33, 9.1, 9.7, 10.1], "RPBE": [0.17, 0.35, 9.0, 9.6, 10.0], "bonds_at_the_saddle": "Si–Cl 2.72 Å", "log10_prefactor": 12.6}, {"step": "SiH2Cl2* → SiH2Cl2(g)", "rev-vdW-DF2": [1.57, 1.57, 0.8, 3.6, 5.5], "r²SCAN+rVV10": [1.67, 1.67, -0.3, 2.7, 4.8], "optB88-vdW": [1.44, 1.44, 2.1, 4.7, 6.5], "RPBE": [0.77, 0.77, 9.3, 10.6, 11.5], "log10_prefactor": 17.3}], "PF3*": [{"step": "PF3* → PF2* + F*", "rev-vdW-DF2": [-0.15, 0.84, 3.9, 5.4, 6.5], "r²SCAN+rVV10": [-0.01, 0.97, 2.5, 4.3, 5.5], "optB88-vdW": [-0.16, 0.86, 3.6, 5.2, 6.3], "RPBE": [-0.2, 0.91, 3.1, 4.8, 6.0], "bonds_at_the_saddle": "P–F 2.01 Å", "log10_prefactor": 12.8}, {"step": "PF3* → PF3(g)", "values": "as above"}]}, "the_precursor_alone": {"about": "One dose and purge of the precursor on the clean face at 400 °C, in rev-vdW-DF2's simulation.", "gases_given_off_less_taken_up_per_nm2": {}, "left_on_each_nm2": {}}, "by_thermodynamics": {"about": "Each reactant's most favourable overall reaction by itself or with the film, whatever its rate, among the calculated solids and this network's gases, by rev-vdW-DF2's free energy at 300 °C.", "Mo(PF3)6": {"reaction": "9/2 Mo3Si(s) + Mo(PF3)6(g) → 17/4 Mo3P(s) + 7/4 MoP(s) + 9/2 SiF4(g)", "electronic energy, and free energy at 200, 300 and 400 °C with each gas at 1 bar, in eV": {"rev-vdW-DF2": [-14.88, -17.57, -18.08, -18.58], "r²SCAN+rVV10": [-14.8, -17.5, -18.01, -18.51], "optB88-vdW": [-15.12, -17.81, -18.32, -18.82], "RPBE": [-14.39, -17.09, -17.6, -18.1]}, "agreement": "The functionals agree on the sign at 300 °C, where they differ by up to 0.72 eV, or 4% of its mean size."}, "SiH2Cl2": {"reaction": "5/8 Mo3Si(s) + SiH2Cl2(g) → 3/8 Mo5Si3(s) + 1/2 SiCl4(g) + H2(g)", "electronic energy, and free energy at 200, 300 and 400 °C with each gas at 1 bar, in eV": {"rev-vdW-DF2": [-0.46, -0.65, -0.68, -0.71], "r²SCAN+rVV10": [-0.47, -0.66, -0.69, -0.73], "optB88-vdW": [-0.36, -0.55, -0.58, -0.62], "RPBE": [-0.33, -0.52, -0.55, -0.58]}, "agreement": "The functionals agree on the sign at 300 °C, where they differ by up to 0.14 eV, or 22% of its mean size."}}, "decomposition_in_the_gas": {"method": "Single points in Gaussian bases in our DFT code, on PBE0-D3(BJ) structures, for the single steps that a search with the learned potential OrbMol-v2 found likeliest. Saddles have transition-state theory's rates, and bonds that break without one a ceiling, from rejoining at every collision. The rates are for 10 Pa of the vapour in 100 Pa of N2, and are forward ones alone, so less is lost where the products rejoin. Surfaces, chains and routes of several steps aren't counted, and can be far faster. Against 5 measured rates of silanes' and aluminium alkyls' eliminations at high pressure, the rates were off by a mean factor of 18.1 in ωB97M-V, 19.8 in PBE0-D3(BJ) and 86.0 in r²SCAN-D4. As free-energy barriers, in ωB97M-V, 8 differences between them of over 0.2 eV (0.68 on average) were 29% off, and 100% had the right sign. So ωB97M-V missed our pass mark (tenfold, with differences under 50% off and 85% right in sign). No transition metal's rate was checked, nor the slowing at low pressure. These rates aren't in the simulation.", "Mo(PF3)6": {"fastest_at_400_°C": "Mo(PF3)6 → Mo(PF3)5 + PF3", "log10 of a ceiling on the calculated channels' forward rate per second at 200, 300 and 400 °C": {"ωB97M-V": [0.9, 4.5, 6.5], "PBE0-D3(BJ)": [0.1, 3.7, 6.2], "r²SCAN-D4": [0.7, 4.3, 6.5], "ωB97M(2)": [-0.1, 3.6, 6.1]}}, "SiH2Cl2": {"fastest_at_400_°C": "SiH2Cl2 → SiHCl + HCl", "log10 of the calculated channels' forward rate per second at 200, 300 and 400 °C": {"ωB97M-V": [-18.9, -13.3, -9.4], "PBE0-D3(BJ)": [-17.4, -12.1, -8.4], "r²SCAN-D4": [-18.2, -12.7, -8.9], "ωB97M(2)": [-19.7, -14.0, -10.0], "CCSD(T)": [-19.3, -13.6, -9.7]}}}}, "simulated_growth": {"about": "Simulated every 25 °C. Growth is the metal's atoms a nm² in the last cycle, and counts from 0.15. It's unlimited, as in chemical vapour deposition, if it's over 30 or if a dose of the precursor by itself still deposits over a quarter as much after 200 to 1,900 s of it, on the shared steps, which lack any traps or routes that this cycle's add. That deposit may then still be changing, by tenfold or more. What one reactant deposits otherwise is named at about that share, and etching is a net loss of the metal. Such rates assume an endless supply of gas. Self-limited growth needn't be saturated, since the cycle may clear the residues that stop a reactant by itself. A window is where growth is self-limited, the metal's share of the deposit is within 9 at.% of the film's, the precursor doesn't go on depositing with its residues, and no foreign solid is named. One is named only if it's favoured at the end of every dose (in unlimited growth, of the precursor's), among the elements and the incomplete set of compounds, nearly all binary, that were calculated. The face also has to hold over one atom a nm² of each of its foreign elements, even if only in whole ligands, so a solid may be favoured within a window too. Of several, the one that gains most for each of its atoms is named, though another may be more stable. All four functionals put every checked deposition from a halide, a carbonyl or RuO4 too far uphill, by about half of its enthalpy's mean size, so a lack of growth, or etching, may be false even where they agree.", "rev-vdW-DF2": {"outcomes": {"50 to 650 °C": "no growth of Mo3Si"}, "°C": [100, 150, 200, 250, 300, 350, 400], "Mo in a cycle": [0, 0, 0, 0, 0, 0, 0], "Si in a cycle": [0, 0, 0, 0, 0, 0, 0], "Mo from the precursor alone": [0, 0, 0, 0, 0, 0, 0], "at_400_°C_where_the_cycles_give_no_growth": {"left_on_each_nm2": {"Si*": 15}, "most_limiting_step": "Mo(PF3)6* → Mo(PF3)5* + PF3*, in the dose and purge of Mo(PF3)6. Its barrier on the bare face is 1.34 eV. Made ten times faster both ways, it raises the growth a few cycles later from 1.2e-06 to 1.2e-05, the most of 33 tried that pile up no residue. Over the last 20 of 200 more cycles the mean growth is 1.2e-05 with that haste, and 1.2e-06 without."}}, "r²SCAN+rVV10": {"outcomes": {"50 to 650 °C": "no growth of Mo3Si"}, "°C": [100, 150, 200, 250, 300, 350, 400], "Mo in a cycle": [0, 0, 0, 0, 0, 0, 0], "Si in a cycle": [0, 0, 0, 0, 0, 0, 0], "Mo from the precursor alone": [0, 0, 0, 0, 0, 0, 0], "at_400_°C_where_the_cycles_give_no_growth": {"left_on_each_nm2": {"Si*": 13}, "most_limiting_step": "Mo(PF3)6* → Mo(PF3)5* + PF3*, in the dose and purge of Mo(PF3)6. Its barrier on the bare face is 1.45 eV. Made ten times faster both ways, it raises the growth a few cycles later from 3.1e-06 to 3.1e-05, the most of 35 tried that pile up no residue. Over the last 20 of 200 more cycles the mean growth is 3.1e-05 with that haste, and 3.1e-06 without."}}, "optB88-vdW": {"outcomes": {"50 to 650 °C": "no growth of Mo3Si"}, "°C": [100, 150, 200, 250, 300, 350, 400], "Mo in a cycle": [0, 0, 0, 0, 0, 0, 0], "Si in a cycle": [0, 0, 0, 0, 0, 0, 0], "Mo from the precursor alone": [0, 0, 0, 0, 0, 0, 0], "at_400_°C_where_the_cycles_give_no_growth": {"left_on_each_nm2": {"Si*": 14, "P*": 0.066}, "most_limiting_step": "Mo(PF3)6* → Mo(PF3)5* + PF3*, in the dose and purge of Mo(PF3)6. Its barrier on the bare face is 1.25 eV. Made ten times faster both ways, it raises the growth a few cycles later from 0.00023 to 0.0022, the most of 31 tried that pile up no residue. Over the last 20 of 200 more cycles the mean growth is 0.0014 with that haste, and 0.00022 without."}}, "RPBE": {"outcomes": {"50 to 650 °C": "no growth of Mo3Si"}, "°C": [100, 150, 200, 250, 300, 350, 400], "Mo in a cycle": [0, 0, 0, 0, 0, 0, 0], "Si in a cycle": [0, 0, 0, 0, 0, 0, 0], "Mo from the precursor alone": [0, 0, 0, 0, 0, 0, 0], "at_400_°C_where_the_cycles_give_no_growth": {"left_on_each_nm2": {"Si*": 7.8}}}, "rev-vdW-DF2, if every adsorbate crowds every other": {"50 to 650 °C": "no growth of Mo3Si"}, "rev-vdW-DF2, if a metal atom can join or leave the film with one halogen, as at a kink": {"50 to 650 °C": "no growth of Mo3Si"}}, "one_simulated_cycle": {"about": "Cycle 100 of rev-vdW-DF2's simulation at 400 °C, on each nm². Only the largest amounts are given.", "doses": [{"dose": "Mo(PF3)6", "gases_given_off_less_taken_up": {}, "left_after_its_purge": {"Si*": 15}, "change_in_solids": {}}, {"dose": "SiH2Cl2", "gases_given_off_less_taken_up": {"SiH2Cl2(g)": -100, "H2(g)": 100, "SiCl2(g)": 100, "HCl(g)": 0.0095}, "left_after_its_purge": {"Si*": 15}, "change_in_solids": {}}]}, "simulated_window_up_to_400_°C": {"rev-vdW-DF2": "none", "r²SCAN+rVV10": "none", "optB88-vdW": "none", "RPBE": "none", "agreement": "No functional has one.", "rev-vdW-DF2, if every adsorbate crowds every other": "none", "rev-vdW-DF2, if a metal atom can join or leave the film with one halogen, as at a kink": "none"}}